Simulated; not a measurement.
{"formula": "Fe3Al2Ge3", "space_group": "P-1", "property": "magnetic ground state among collinear orders", "method": {"name": "r²SCAN", "program": "dft", "known_error": "On metals of V to Ni other than oxides and halides in our tests, it told rightly whether a magnet has a net moment or is an antiferromagnet in 82 of 96, made strong magnets' net moments 14% too large on average, and gave moments to 13 of 22 that have no magnetic order. Its competing phases and elements may have used one too. Put on one zero, their energies agreed within 0.13 meV per atom in nine of ten, but about one magnetic run in fifty ended in another state."}, "notes": ["The moments are spins alone, and a site's is that within a sphere whose radius is about 0.4 of its atom's shortest bond.", "A label such as Fe1 counts that element's sites, in the structure's order.", "r²SCAN puts the magnetic metals Cr, Fe and Co too low in energy beside many of their compounds, so one that has been made can seem unstable, most of all where that element is among its competing phases.", "r²SCAN can give a metal moments that are too large, or that the real one lacks, and can choose the wrong order."], "caution": "Some of these results are doubtful; see the notes after them.", "structure": {"cell": {"a": 4.775, "b": 6.446, "c": 7.726, "alpha": 101.56, "beta": 106.86, "gamma": 100.73}, "sites": [["Fe", "2i", 0.0368, 0.2989, 0.415], ["Fe", "2i", 0.1335, 0.3215, 0.0524], ["Fe", "2i", 0.3586, 0.0198, 0.2275], ["Al", "2i", 0.0533, 0.6412, 0.2671], ["Al", "2i", 0.4084, 0.6708, 0.0491], ["Ge", "2i", 0.1821, 0.9779, 0.8848], ["Ge", "2i", 0.2745, 0.0406, 0.529], ["Ge", "2i", 0.4574, 0.5891, 0.6586]], "relaxed_in": "r²SCAN", "starting_structure": "a guess, made by putting other elements into another crystal's structure, and relaxing or resizing it with learned potentials"}, "values": {"magnetic_order": "antiferromagnetic", "kind_of_order_is_decided_in_this_method": true, "net_moment_μB_per_formula_unit": 0.0, "site_moments_μB": {"Fe1": [1.76, -1.76], "Fe2": [1.05, -1.05], "Fe3": [1.36, -1.36]}, "list_of_orders": [{"order": "the ground state's order (spins opposed in all of the Fe2–Fe3 pairs at 2.75 Å, all of the Fe1–Fe1 pairs at 2.79 Å, all of the Fe2–Fe3 pairs at 2.86 Å and all of the Fe2–Fe2 pairs at 2.97 Å)", "energy_meV_per_magnetic_atom": -31}, {"order": "spins opposed in all of the Fe2–Fe3 pairs at 2.75 Å, all of the Fe1–Fe1 pairs at 2.79 Å, all of the Fe2–Fe3 pairs at 2.86 Å and none of the Fe2–Fe2 pairs at 2.97 Å (0.6 to 1.3 μB on Fe)", "energy_meV_per_magnetic_atom": -21}, {"order": "spins opposed in all of the Fe2–Fe3 pairs at 2.75 Å, all of the Fe1–Fe1 pairs at 2.79 Å, none of the Fe2–Fe3 pairs at 2.86 Å and all of the Fe2–Fe2 pairs at 2.97 Å (0.4 to 1.3 μB on Fe)", "energy_meV_per_magnetic_atom": -18.7}, {"order": "spins opposed in all of the Fe2–Fe3 pairs at 2.75 Å, none of the Fe1–Fe1 pairs at 2.79 Å, all of the Fe2–Fe3 pairs at 2.86 Å and none of the Fe2–Fe2 pairs at 2.97 Å (0.4 to 0.9 μB on Fe)", "energy_meV_per_magnetic_atom": 0}]}, "ground_state": {"method": "r²SCAN", "program": "dft", "energy_above_hull_meV_per_atom": 111}, "notes_on_the_results": {"notes": ["By their coarse meshes of k-points, the list's energies can be several meV off.", "Spins are opposed in all of the Fe2–Fe3 pairs at 2.79 Å and in all of the Fe1–Fe1 pairs at 2.80 Å. The spins form alternating (010) layers, 1.9 to 2.3 Å apart.", "This is the lowest state found from 50 collinear starts. The list's distances and energies, per Fe, are from rougher runs with fewer k-points, on the structure relaxed from parallel spins. With the two compared states relaxed and with the full k-points, this state lies 63 meV per Fe below parallel spins. The list leaves out further states, from −18.6 up.", "This order ends lower than in the list, after a relaxation that strains the crystal by up to 1.4% and shifts atoms by up to 0.04 Å."]}}